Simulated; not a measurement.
{"material": "amorphous Sb₅₂Te₄₈", "family": "selector and phase-change alloys", "design": {"base": "Te", "second": "Sb", "second_percent": 52, "third": null, "third_percent": 0, "fourth": null, "fourth_percent": 0}, "nominal_atomic_percent": {"Sb": 52.0, "Te": 48.0}, "method": "One cell of this glass, which learned potentials quenched from the melt and DFT then relaxed. One cell's values scatter about the glass's. The melts were cooled under a load, which was chosen to bring six trial glasses near their measured densities. So fast a quench leaves more disorder than a real glass has, and the composition may really crystallise or unmix. The cells were relaxed in r²SCAN+rVV10 at one k-point, without spin, first by VASP and then more tightly by our DFT code, which moved this cell's atoms by up to 0.04 Å. The density, the neighbours, the spectrum and HSE06's levels are our DFT code's, of the cells as it left them. The moduli, the formation energy and any dielectric constant are VASP's, of the cells as VASP had left them. A cell counts as relaxed if no force is over 0.15 eV/Å. A learned potential proposes how the ions follow a strain or a field, and directions in which it slides are pinned. That can leave one cell's modulus a fifth too high. The moduli are Voigt's averages, an upper bound. Neighbours are counted within 0.4 Å of the sum of their covalent radii but not across four-membered rings, and their means are over the atoms. The mean bond length averages each kind of bond's median. The formation energy is from the elements' crystals and molecules, whose runs had their own cutoff and k-meshes, with no correction. The electrons' responses are plain r²SCAN's. The spectrum is our DFT code's, of independent electrons on a 2×2×2 mesh, with the empty bands raised by HSE06's shift. Tauc's line is fitted where α is 100,000 to 400,000 per cm. The index is at 1550 nm, from that spectrum alone. The index leaves out the defects' absorption, below the Tauc gap or under 0.25 eV in r²SCAN. A nearly gapless cell's index can be a fifth from the others'. In plain r²SCAN this cell's gap is 0.32 eV at Γ, but 0.11 eV on the spectrum's mesh, so a gap at Γ overstates its band gap.", "check_against_measurements": {"summary": "Against measurements on chalcogenide films and glasses, this method's mean error, and its root-mean-square error in a change, were: density 3% low and 4% (32 cases, and 1 with no value); Young's modulus 14% low and 20% (32 cases); index 7% high and 11% (18 cases); dielectric constant κ 4% high and 24% (8 cases, and 2 with no value); Tauc gap 22% low and 29% (27 cases). Over amorphous materials of all sorts, they were 1% high and 2% for 50 bond lengths, and 1% high and 13% for 53 coordination numbers. Between like materials the Tauc gap did no better than predicting no change. There were too few cases to judge dielectric constant κ. No formation energy or thermal conductivity was compared. The check didn't have our DFT code's relaxation, spectra and levels, so the errors with those are untested.", "properties": {"density": {"bar": "met", "least_change_taken_as_resolved": "10%"}, "Young's modulus": {"bar": "missed, with an error in a change of 20%, against a bar of 13% and 44% for predicting no change", "least_change_taken_as_resolved": "22%"}, "refractive index": {"bar": "missed, with an error in a change of 11%, against a bar of 3.5% and 22% for predicting no change", "least_change_taken_as_resolved": "13%"}, "mean bond length": {"bar": "missed, with an error in a change of 2.7% among films, against a bar of 2% and 22% for predicting no change", "least_change_taken_as_resolved": "4%"}, "mean coordination number": {"bar": "missed, with an error in a change of 13% (15% among films), against a bar of 10% and 69% for predicting no change", "least_change_taken_as_resolved": "17%"}}, "failed": {"Tauc gap, between like materials": "an error in a change of 29%, against a bar of 9% and 24% for predicting no change"}}, "atoms_in_the_cell": {"Sb": 52, "Te": 48}, "density_g_per_cm3": 6.014, "mean_coordination": 2.74, "mean_bond_length_angstrom": 2.901, "formation_energy_ev_per_atom": 0.031, "refractive_index": 5.48, "tauc_gap_ev": 0.277, "hse06_gap_between_levels_at_gamma_ev": 0.471, "failures": ["It gave no response to a field. As VASP had left it, its gap in r²SCAN is under 0.25 eV, which is too narrow for a finite field.", "It gave no elastic constants. They came out unstable, which this method's noise can cause."], "structure_from_the_learned_potential": {"cubic_cell_side_angstrom": 14.88, "positions_angstrom": {"Sb": [[1.972, 13.188, 1.739], [4.92, 4.05, 4.565], [13.813, 3.847, 0.902], [8.289, 12.404, 0.74], [2.155, 3.452, 1.613], [13.231, 5.803, 5.649], [5.512, 3.677, 13.95], [0.606, 4.182, 4.69], [8.254, 1.905, 4.752], [6.55, 14.641, 3.512], [13.745, 12.341, 5.645], [10.136, 4.222, 5.515], [7.83, 3.356, 2.299], [11.59, 14.757, 6.795], [12.775, 13.117, 2.859], [14.514, 11.871, 8.565], [1.218, 11.558, 14.227], [0.053, 0.201, 2.822], [10.917, 0.289, 3.876], [8.138, 0.916, 8.779], [7.553, 6.887, 10.899], [8.623, 2.87, 11.962], [2.907, 8.481, 6.842], [12.297, 6.604, 2.688], [12.606, 13.725, 9.762], [9.145, 4.728, 9.585], [2.642, 2.242, 7.918], [11.725, 0.432, 13.46], [14.7, 7.591, 14.463], [3.982, 6.107, 13.521], [11.424, 9.385, 2.893], [9.947, 8.501, 5.24], [13.79, 13.349, 12.37], [5.853, 8.177, 6.711], [12.2, 10.763, 13.087], [6.594, 14.181, 12.098], [7.361, 11.033, 9.051], [6.139, 2.459, 6.701], [11.585, 6.781, 11.541], [9.996, 1.667, 1.272], [3.571, 11.877, 10.106], [1.22, 0.289, 11.617], [13.269, 4.373, 8.258], [5.349, 9.633, 10.732], [11.05, 4.317, 14.85], [5.099, 10.413, 13.812], [1.866, 3.576, 10.405], [3.27, 12.351, 4.189], [12.423, 9.767, 8.798], [14.389, 9.771, 4.416], [4.261, 14.501, 0.631], [7.746, 9.849, 3.825]], "Te": [[0.253, 6.934, 2.422], [14.155, 1.165, 14.842], [11.03, 10.85, 6.424], [3.541, 1.808, 3.543], [10.764, 2.319, 8.025], [12.437, 2.866, 3.846], [14.221, 2.137, 10.538], [6.157, 7.784, 14.456], [3.736, 13.294, 12.953], [9.39, 14.817, 11.193], [13.753, 8.65, 11.505], [8.065, 5.276, 13.492], [5.279, 14.51, 6.016], [8.858, 12.925, 3.647], [7.68, 0.447, 0.201], [1.253, 13.981, 5.405], [5.585, 2.577, 11.325], [11.778, 7.163, 14.677], [14.565, 8.17, 6.765], [2.301, 9.663, 3.849], [13.848, 10.446, 0.726], [9.028, 13.672, 7.184], [9.57, 8.705, 11.922], [8.442, 8.408, 8.404], [2.96, 2.02, 14.199], [1.814, 14.459, 8.964], [5.877, 7.678, 3.955], [2.579, 9.154, 14.679], [10.805, 11.602, 10.378], [4.669, 5.329, 10.131], [0.387, 4.894, 13.53], [11.555, 3.396, 12.262], [11.341, 6.645, 8.619], [0.991, 10.974, 11.066], [9.176, 5.685, 3.152], [3.281, 7.871, 9.723], [2.769, 11.218, 7.413], [2.88, 5.098, 6.3], [7.694, 11.587, 12.645], [3.906, 5.661, 1.534], [0.079, 2.214, 6.703], [11.154, 12.939, 0.148], [6.238, 10.973, 6.422], [7.696, 5.06, 7.116], [9.034, 9.328, 1.25], [5.452, 11.653, 1.598], [5.832, 13.958, 9.356], [0.566, 5.856, 9.339]]}}, "structure_relaxed_by_dft": {"cubic_cell_side_angstrom": 15.095, "positions_angstrom": {"Sb": [[1.849, 13.478, 1.655], [5.019, 4.116, 4.567], [13.697, 3.691, 1.091], [8.487, 12.755, 0.58], [2.101, 3.601, 1.435], [13.499, 5.905, 5.873], [5.639, 3.752, 14.026], [0.674, 4.278, 4.87], [8.461, 1.944, 4.9], [6.772, 14.809, 3.561], [14.183, 12.454, 5.832], [10.293, 4.227, 5.632], [7.879, 3.352, 2.478], [11.758, 15.015, 7.073], [13.293, 13.533, 3.238], [14.634, 11.852, 8.887], [1.259, 11.656, 14.081], [0.408, 0.283, 3.319], [11.252, 0.27, 4.2], [8.284, 0.854, 9.034], [7.645, 7.386, 10.893], [8.861, 2.927, 11.832], [3.097, 8.592, 6.983], [12.439, 6.711, 2.718], [12.794, 13.819, 9.979], [9.095, 5.132, 9.643], [2.647, 2.214, 8.214], [11.874, 0.101, 13.937], [14.936, 7.589, 14.756], [4.082, 6.169, 13.616], [11.52, 9.516, 2.875], [10.002, 8.79, 5.217], [13.862, 13.445, 12.606], [5.969, 8.427, 6.484], [12.261, 10.758, 13.117], [6.577, 14.345, 12.245], [7.387, 11.323, 8.994], [6.253, 2.499, 6.683], [11.65, 6.668, 11.87], [10.036, 1.616, 1.424], [3.456, 12.065, 10.15], [0.977, 0.374, 12.008], [13.601, 4.421, 8.434], [5.376, 9.979, 10.768], [10.971, 4.066, 0.104], [5.138, 10.529, 13.894], [2.019, 3.825, 10.611], [3.456, 12.476, 3.792], [12.323, 9.958, 8.913], [14.677, 9.912, 4.455], [4.258, 14.675, 0.539], [7.835, 10.139, 3.706]], "Te": [[0.161, 7.033, 2.556], [14.18, 1.002, 0.296], [11.286, 11.025, 6.413], [3.649, 1.989, 3.4], [11.005, 2.373, 8.216], [12.54, 2.846, 4.012], [14.564, 2.521, 11.016], [6.274, 7.888, 14.312], [3.771, 13.593, 13.023], [9.488, 14.968, 11.403], [13.801, 8.495, 11.738], [8.178, 5.184, 13.495], [5.438, 14.835, 6.007], [9.039, 13.117, 3.638], [7.909, 0.488, 15.047], [1.548, 13.956, 5.589], [5.678, 2.668, 11.419], [12.072, 7.223, 14.982], [14.648, 8.345, 6.817], [2.398, 9.822, 3.97], [14.078, 10.575, 0.321], [9.114, 14.022, 7.198], [9.705, 8.594, 12.559], [8.819, 8.888, 8.705], [2.973, 2.067, 14.308], [1.578, 14.813, 9.317], [5.785, 8.129, 3.701], [2.632, 9.361, 14.882], [10.768, 11.889, 10.437], [4.949, 5.414, 10.281], [0.264, 4.788, 14.057], [11.682, 3.155, 12.67], [11.426, 6.604, 8.864], [1.078, 10.684, 11.234], [9.188, 5.68, 3.313], [3.551, 7.99, 9.826], [2.8, 11.334, 7.534], [2.981, 5.141, 6.352], [7.789, 11.804, 12.838], [3.889, 5.761, 1.395], [0.161, 2.27, 6.871], [11.325, 12.757, 0.327], [6.356, 11.227, 6.344], [7.885, 5.24, 7.133], [9.18, 9.434, 1.219], [5.439, 11.929, 1.46], [5.83, 14.243, 9.496], [0.766, 5.965, 9.284]]}}, "structure_as_vasp_had_left_it": {"cubic_cell_side_angstrom": 15.102, "positions_angstrom": {"Sb": [[1.852, 13.474, 1.657], [5.016, 4.115, 4.568], [13.724, 3.702, 1.087], [8.486, 12.74, 0.59], [2.113, 3.604, 1.424], [13.474, 5.909, 5.888], [5.644, 3.75, 14.033], [0.635, 4.272, 4.858], [8.464, 1.942, 4.895], [6.761, 14.822, 3.554], [14.181, 12.454, 5.825], [10.299, 4.229, 5.639], [7.889, 3.361, 2.468], [11.784, 15.034, 7.083], [13.292, 13.535, 3.224], [14.647, 11.866, 8.883], [1.251, 11.663, 14.104], [0.408, 0.282, 3.318], [11.25, 0.272, 4.198], [8.287, 0.86, 9.04], [7.637, 7.409, 10.914], [8.868, 2.932, 11.839], [3.102, 8.58, 6.979], [12.439, 6.706, 2.742], [12.802, 13.835, 9.986], [9.091, 5.145, 9.653], [2.652, 2.235, 8.191], [11.871, 0.121, 13.94], [14.94, 7.612, 14.77], [4.08, 6.167, 13.597], [11.525, 9.523, 2.884], [9.996, 8.79, 5.229], [13.873, 13.455, 12.622], [5.993, 8.428, 6.501], [12.261, 10.772, 13.118], [6.573, 14.365, 12.257], [7.404, 11.355, 8.996], [6.253, 2.495, 6.693], [11.654, 6.669, 11.897], [10.051, 1.606, 1.424], [3.448, 12.083, 10.145], [0.995, 0.372, 12.023], [13.597, 4.418, 8.453], [5.38, 9.992, 10.765], [10.987, 4.074, 0.102], [5.135, 10.531, 13.868], [2.029, 3.831, 10.609], [3.467, 12.472, 3.798], [12.345, 9.954, 8.919], [14.679, 9.904, 4.444], [4.278, 14.657, 0.542], [7.832, 10.155, 3.716]], "Te": [[0.165, 7.028, 2.57], [14.194, 1.004, 0.293], [11.297, 11.028, 6.417], [3.658, 1.978, 3.392], [11.002, 2.384, 8.231], [12.546, 2.854, 4.0], [14.582, 2.525, 11.024], [6.28, 7.889, 14.289], [3.763, 13.581, 13.024], [9.487, 14.977, 11.425], [13.817, 8.495, 11.752], [8.192, 5.194, 13.511], [5.437, 14.838, 6.015], [9.04, 13.123, 3.638], [7.896, 0.476, 15.079], [1.549, 13.953, 5.592], [5.699, 2.671, 11.417], [12.063, 7.203, 15.002], [14.668, 8.343, 6.819], [2.402, 9.81, 3.962], [14.07, 10.573, 0.341], [9.136, 14.025, 7.21], [9.716, 8.612, 12.582], [8.826, 8.903, 8.719], [2.992, 2.061, 14.303], [1.591, 14.824, 9.323], [5.783, 8.134, 3.711], [2.625, 9.344, 14.87], [10.779, 11.889, 10.445], [4.95, 5.446, 10.284], [0.294, 4.802, 14.064], [11.706, 3.162, 12.67], [11.431, 6.612, 8.876], [1.068, 10.698, 11.239], [9.202, 5.696, 3.32], [3.528, 8.004, 9.839], [2.786, 11.326, 7.527], [2.96, 5.126, 6.352], [7.783, 11.809, 12.838], [3.928, 5.75, 1.381], [0.145, 2.263, 6.872], [11.328, 12.763, 0.32], [6.351, 11.24, 6.347], [7.887, 5.247, 7.132], [9.177, 9.437, 1.223], [5.433, 11.922, 1.456], [5.833, 14.249, 9.498], [0.76, 5.975, 9.293]]}}, "run_times": ["melt and quench on a learned NEP in LAMMPS, and an anneal on PET-MAD-S 1.6, 6 runs (100 atoms): 1,256 to 1,446 s each on 4 vCPUs (AMD EPYC, Intel Xeon).", "r²SCAN+rVV10 relaxation in our DFT code, 6 runs (100 atoms): 59 to 474 s each on 8 vCPUs (AMD EPYC, Intel Xeon).", "r²SCAN optical spectrum and HSE06 levels in our DFT code, 6 runs (100 atoms): 127 to 314 s each on 16 vCPUs (AMD EPYC, Intel Xeon)."]}